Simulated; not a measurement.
{"formula": "Bi3ScO6", "space_group": "P2_1/c", "property": "Seebeck coefficient against doping and temperature", "of": {"carriers": "electrons"}, "method": {"name": "Boltzmann equation at a constant relaxation time, on HSE06's bands with spin–orbit coupling, as our own script fitted them to its levels and r²SCAN's", "program": "The DFT code and BoltzTraP2 26.3.1", "known_error": "In our only tests with gaps over 1 eV in r²SCAN, on three oxides and TiCoSb, whose gaps reach 2.2 eV, it fell short of all 14 measured coefficients, typically by a third. Our checks add no k-points between the lines that a note describes, so a value can occasionally be off by several times what they show, above all where many bands cross near an edge, as in a supercell."}, "notes": ["Each mass is that of one parabolic band with as many electrons and the same conductivity or Seebeck coefficient.", "The values without an axis are for grains of all orientations side by side. In so low a symmetry the axes are the conductivity's principal ones, which are found anew at each doping and temperature.", "While one sign of carrier conducts, the coefficient depends on how the relaxation time changes with energy, and not on its length. The second set of values has scattering in proportion to the density of states, which in doped crystals missed measurements by more, nearly always falling short, and sometimes had the wrong sign.", "Doping only moves the Fermi level in the static crystal's bands, which is crude at 10²¹ per cm³. Phonon drag and polarons are left out, and whether the crystal can be so doped or so heated isn't calculated.", "The remaining notes are on the crystal's structure and ground state.", "With spin–orbit coupling a gap in r²SCAN is usually too narrow, so it needn't be nearer the real one than the gap without."], "caution": "The crystal's structure or ground state is in some doubt; see the notes after the results.", "structure": {"cell": {"a": 5.677, "b": 6.205, "c": 10, "beta": 123.83}, "sites": [["Bi", "2a", 0, 0, 0], ["Bi", "4e", 0.2321, 0.0329, 0.7446], ["Sc", "2d", 0.5, 0, 0.5], ["O", "4e", 0.1209, 0.1641, 0.4425], ["O", "4e", 0.2793, 0.6994, 0.4275], ["O", "4e", 0.4105, 0.0567, 0.2653]], "relaxed_in": "r²SCAN", "starting_structure": "a calculated one from the Alexandria database"}, "values": {"net_doping_per_cm3": [1e+18, 1e+19, 1e+20, 1e+21], "seebeck_coefficient_microvolt_per_K": {"300 K": [-433, -240, -86, -73], "600 K": [-553, -358, -189, -116], "900 K": [-658, -462, -278, -149]}, "seebeck_coefficient_with_scattering_by_density_of_states_microvolt_per_K": {"300 K": [-379, -188, -32, 25], "600 K": [-469, -273, -89, 22], "900 K": [-541, -344, -153, -12]}, "seebeck_coefficient_by_axis_microvolt_per_K": {"best conducting": {"300 K": [-432, -240, -86, -78], "600 K": [-549, -354, -191, -128], "900 K": [-671, -475, -297, -167]}, "second": {"300 K": [-433, -241, -90, -78], "600 K": [-571, -376, -204, -114], "900 K": [-664, -466, -276, -138]}, "third": {"300 K": [-432, -239, -81, -52], "600 K": [-538, -342, -166, -87], "900 K": [-628, -431, -246, -121]}}, "conductivity_over_relaxation_time_1e18_per_ohm_m_s": {"300 K": [0.041, 0.4, 3.3, 14], "600 K": [0.03, 0.29, 2.5, 14], "900 K": [0.02, 0.2, 1.8, 13]}, "conductivity_over_relaxation_time_by_axis_1e18_per_ohm_m_s": {"best conducting": {"300 K": [0.051, 0.5, 4.1, 23], "600 K": [0.036, 0.36, 3.1, 21], "900 K": [0.025, 0.24, 2.3, 19]}, "second": {"300 K": [0.038, 0.37, 3.1, 12], "600 K": [0.029, 0.29, 2.5, 13], "900 K": [0.021, 0.21, 1.9, 12]}, "third": {"300 K": [0.034, 0.34, 2.8, 8.1], "600 K": [0.024, 0.23, 1.9, 7.9], "900 K": [0.014, 0.14, 1.3, 7.0]}}, "fermi_level_above_the_conduction_band_bottom_eV": {"300 K": [-0.06, 0.0, 0.1, 0.27], "600 K": [-0.2, -0.08, 0.06, 0.24], "900 K": [-0.38, -0.2, -0.02, 0.21]}, "conductivity_mass_in_electron_masses": {"300 K": [0.69, 0.7, 0.85, 2.0], "600 K": [0.95, 0.96, 1.1, 2.0], "900 K": [1.4, 1.4, 1.5, 2.2]}, "seebeck_mass_in_electron_masses": {"300 K": [0.62, 0.63, 0.65, 2.5], "600 K": [0.8, 0.81, 0.94, 2.2], "900 K": [1.2, 1.2, 1.3, 2.0]}, "highest_power_factor_over_relaxation_time_1e10_W_per_m_K2_s": {"300 K": 7.7, "600 K": 19, "900 K": 28}, "doping_at_that_power_factor_per_cm3": {"300 K": 1e+21, "600 K": 1e+21, "900 K": 1e+21}, "seebeck_coefficient_at_that_power_factor_microvolt_per_K": {"300 K": -73, "600 K": -116, "900 K": -149}, "with_a_coefficient_of_at_least_100_microvolt_per_K": {"highest_power_factor_over_relaxation_time_1e10_W_per_m_K2_s": {"300 K": 2.9}, "doping_at_that_power_factor_per_cm3": {"300 K": 4e+19}, "seebeck_coefficient_at_that_power_factor_microvolt_per_K": {"300 K": -146}}, "gap_of_these_bands_eV": 2.95}, "ground_state": {"method": "r²SCAN", "program": "dft", "energy_above_hull_meV_per_atom": 72, "magnetic_order": "none"}, "notes_on_the_results": {"notes": ["The bands are r²SCAN's, corrected by a fit to HSE06's own levels at 36 k-points. Near the edges the fit misses a point that is left out of it by about 7 meV, on average.", "The bands have a gap of 2.95 eV, against a gap of 2.33 eV in r²SCAN with spin–orbit coupling.", "Within 0.3 eV of their bottom, the conduction bands have minima at the zone-boundary point k = (0.5, 0, 0) (one valley) and at the zone-boundary point k = (0.5, 0, 0) (one valley, 0.29 eV higher). Here k is in the reciprocal axes of the conventional cell. Valleys with a barrier of under 15 meV between them count as one. Where two bands cross, the interpolation can make the crossing look like a valley.", "The sums count the calculated bands' states within 1.2 eV of the band edges, with BoltzTraP2's limit on the Fermi function's argument (fd._FD_XMAX) set to 60. For the second set, our script finds the mean squared velocity at each energy in bins of 0.005 meV, on up to eight randomly shifted k-meshes.", "BoltzTraP2 interpolated the bands from 1,343 k-points that symmetry leaves distinct, and misses further points near the edges by about 1 meV. The crystal's lattice planes lie up to 8.3 Å apart, so each k-point near a band edge was put on a line of 16 across the zone, at right angles to those planes. As a check, the sums were repeated with lines of half as many, and with a Fourier series that is smoother from one line to the next, each time with other random shifts. That changes the given tables of Seebeck coefficients and conductivities by 1% or less, with a coefficient's size taken as at least 86 μV/K and at most 500.", "The highest power factor is sought among the dopings of 10¹⁷ to 10²¹ per cm³ that give the coefficient the carriers' own sign, and leave the Fermi level within 0.5 eV of the gap. At 300, 600 and 900 K it is still rising at one of those limits. At 300 K its coefficient is under 100 μV/K in size, so the carriers' own conduction of heat would leave a poor thermoelectric.", "The remaining notes are on the crystal's structure and ground state.", "Another structure of this formula, one from Alexandria in space group R-3, lies 13 meV per atom below the crystal.", "Without spin–orbit coupling, a wide gap in r²SCAN of an oxide of Bi is typically within about 10% of the measured edge of absorption."]}, "run_times": {"this_property": ["r²SCAN+SOC single point with band energies, 8 runs (20 atoms, 36 k-points): from 8 s (bands at 5 k-points) to 72 s (bands at 56 k-points) on 16 vCPUs, summing to 5.9 min.", "Gaussian-process model of a hybrid's correction to the bands, 3 runs: 2 s each on 4 vCPUs (AMD EPYC), summing to 6 s.", "HSE06+SOC single point with band energies, 3 runs (20 atoms, 12 k-points, light settings): from 1.8 min (bands at 9 k-points) to 2.5 min (bands at 12 k-points) on 32 vCPUs (Intel Xeon), summing to 6.5 min.", "r²SCAN+SOC single point with band energies, 14 runs (20 atoms, 36 k-points): from 62 s (bands at 80 k-points) to 3.5 min (bands at 81 k-points) on 16 vCPUs (Intel Xeon), summing to 28 min.", "BoltzTraP2, band interpolation and Boltzmann transport, 3 runs (20 atoms, 11 bands): from 37 s (680 irreducible k-points) to 44 s (1,343 irreducible k-points) on 4 vCPUs (Intel Xeon), summing to 2.1 min.", "BoltzTraP2, band interpolation and search for valleys (20 atoms, 11 bands, 222 irreducible k-points): 6 s on 4 vCPUs (Intel Xeon).", "Together these used 13 vCPU-hours."]}}